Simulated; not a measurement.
{"material": "amorphous Co₅₀Fe₃₉B₁₁", "nominal_atomic_percent": {"B": 11.0, "Co": 50.0, "Fe": 39.0}, "how_its_cells_were_made": "The learned potential PET-OMat-S 1.0 cooled 4 melts of about 100 atoms (starting temperature 2700 to 3000 K) at 74 to 81 K/ps, with its pressure corrected to DFT's, to 45% of their starting temperature, and then to 300 K in a few ps. VASP, in r²SCAN at one k-point, with collinear spin from a ferromagnetic start, then relaxed each glass's atoms and volume at 0 K. So fast a quench leaves more disorder than a real glass has, and the composition may really crystallise or unmix.", "cell": "Number 4 of 4. One cell's values scatter about the glass's.", "atoms_in_the_cell": {"B": 11, "Co": 51, "Fe": 40}, "structure": {"method": "A learned potential's quench, relaxed in r²SCAN by VASP.", "cubic_cell_side_angstrom": 10.331, "positions_angstrom": {"B": [[7.8, 5.2, 7.7], [6.47, 3.68, 3.91], [6.01, 2.91, 9.19], [3.58, 2.91, 3.1], [2.36, 9.54, 3.94], [5.4, 6.56, 3.03], [4.44, 8.92, 6.79], [6.18, 0.45, 3.99], [10.16, 6.37, 0.55], [3.35, 6.32, 5.35], [9.74, 1.13, 2.01]], "Co": [[0.49, 9.74, 4.85], [1.64, 6.51, 1.25], [1.42, 5.74, 5.41], [6.78, 8.64, 6.73], [6.9, 1.99, 5.04], [4.22, 10.18, 3.42], [9.57, 7.02, 2.53], [8.76, 8.0, 4.74], [4.93, 4.57, 2.75], [9.07, 2.33, 6.09], [6.47, 10.12, 2.19], [4.78, 8.02, 8.86], [9.54, 4.65, 6.65], [6.93, 4.64, 9.71], [1.78, 1.44, 8.55], [1.07, 5.46, 7.76], [0.0, 9.66, 9.56], [5.81, 4.65, 7.47], [5.06, 8.25, 2.18], [9.6, 3.16, 2.04], [2.43, 2.8, 0.01], [9.45, 1.16, 8.42], [0.46, 8.56, 1.14], [2.77, 9.77, 5.88], [7.09, 1.14, 9.26], [0.23, 3.26, 8.51], [4.34, 1.46, 9.48], [9.32, 9.45, 6.7], [7.45, 7.88, 2.19], [4.64, 5.76, 9.07], [1.94, 3.39, 6.7], [8.96, 7.16, 7.56], [1.48, 2.67, 2.52], [8.12, 9.29, 8.7], [3.45, 5.12, 6.87], [2.55, 8.12, 9.91], [2.48, 5.26, 9.57], [3.31, 9.82, 8.36], [2.75, 8.65, 2.05], [6.99, 3.69, 1.87], [7.26, 4.12, 5.81], [9.48, 5.81, 4.65], [6.55, 8.82, 0.09], [8.61, 3.69, 4.01], [0.55, 3.49, 4.82], [2.19, 0.09, 0.17], [5.74, 2.16, 7.34], [8.05, 10.24, 4.77], [5.28, 0.17, 5.71], [5.38, 2.12, 3.12], [7.9, 3.16, 8.03]], "Fe": [[3.52, 1.4, 1.65], [6.3, 8.3, 4.37], [6.32, 6.14, 1.03], [7.83, 1.6, 2.79], [9.22, 5.3, 9.21], [5.61, 10.11, 8.2], [0.69, 5.08, 2.98], [8.45, 0.07, 0.64], [3.81, 3.42, 8.37], [8.51, 2.84, 10.33], [6.87, 6.87, 8.71], [4.0, 6.63, 0.86], [3.5, 1.4, 6.91], [6.04, 1.69, 0.85], [1.31, 0.19, 2.43], [4.8, 3.87, 0.37], [0.57, 4.27, 0.43], [2.83, 4.26, 4.38], [9.32, 9.53, 2.82], [7.34, 5.76, 3.52], [2.51, 1.5, 4.44], [5.07, 6.92, 6.74], [3.19, 6.37, 3.25], [2.8, 4.45, 1.72], [0.47, 7.62, 6.19], [5.23, 5.53, 4.87], [0.8, 1.32, 6.39], [0.33, 1.56, 0.26], [7.58, 0.71, 6.96], [4.45, 9.7, 0.4], [10.01, 1.46, 4.06], [1.16, 9.52, 7.61], [2.72, 7.44, 7.36], [8.61, 5.24, 1.33], [4.67, 3.1, 5.38], [1.14, 7.76, 3.68], [7.36, 6.41, 6.01], [8.61, 7.63, 0.03], [0.59, 7.27, 9.07], [3.92, 8.14, 4.7]]}}, "density": {"method": "The volume that VASP's r²SCAN gave after the learned potential's quench.", "known_error": "Against 31 measured amorphous metals it was 3% high on average, and its root-mean-square error in a change was 9%.", "g_per_cm3": 8.07}}